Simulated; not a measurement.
{"formula": "CaPdGa", "space_group": "P-62m", "property": "relaxed structure and formation energy", "method": {"name": "r²SCAN", "program": "dft", "known_error": "On alloys and other crystals with few anions or none in our tests, it missed measured formation enthalpies by 0.05 eV per atom and volumes by 1.5% on average. Its competing phases and elements may have used any of our builds. Put on one zero, their energies agreed within 0.13 meV per atom in nine of ten, but about one magnetic run in fifty ended in another state."}, "notes": ["A learned potential took the relaxation's first steps, and DFT finished it. No distortion of lower symmetry was looked for, except any that an order of spins or orbitals brings, so the crystal may be unstable against one.", "The hull is built from a list of measured and predicted phases of these elements, in the same method. Most of those were relaxed by a learned potential and then loosely by DFT, which in a few left the potential's cell as it was.", "In our tests the cohesive energies of 22 transition metals missed by 0.4 eV per atom on average, and a compound carries its elements' errors in proportion.", "The states at the Fermi level are averaged over about 0.1 eV.", "A label such as Pd1 counts that element's sites, in the structure's order.", "The formation energy is relative to fcc Ca, fcc Pd (ferromagnetic in r²SCAN, unlike the real metal; the moments lower that metal by about 10 meV per Pd atom) and α-Ga."], "values": {"formation_energy_eV_per_atom": -0.721, "energy_above_hull_meV_per_atom": 52, "cohesive_energy_eV_per_atom": 3.73, "band_gap_eV": 0.0, "states_at_fermi_level_per_eV_per_atom": 0.6, "unenhanced_sommerfeld_coefficient_mJ_per_K2_per_mol_of_atoms": 1.41, "density_g_per_cm3": 6.01, "volume_Å3_per_atom": 19.9, "magnetic_order": "none", "dimensions_of_bonding": 3, "is_polar": false, "nearest_neighbours_Å": {"Pd–Ga": 2.69, "Ca–Pd": 2.91}, "neighbours": {"Ca": "5 Pd (1 at 2.91 and 4 at 2.98 Å), 6 Ga (2 at 3.21 and 4 at 3.29 Å) and 4 Ca at 3.65 Å", "Pd1": "6 Ga at 2.69 Å and 3 Ca at 2.91 Å", "Pd2": "3 Ga at 2.73 Å and 6 Ca at 2.98 Å", "Ga": "4 Pd (2 at 2.69 and 2 at 2.73 Å), 2 Ga at 2.90 Å and 6 Ca (2 at 3.21 and 4 at 3.29 Å)"}, "lowest_mixture_of_other_formulas": [{"formula": "Ca4Pd4Ga3", "space_group": "C2/c", "share_of_atoms": 0.647, "formation_energy_eV_per_atom": -0.79, "structure_is_by_analogy": true}, {"formula": "Ca2PdGa3", "space_group": "Cm", "share_of_atoms": 0.235, "formation_energy_eV_per_atom": -0.694, "structure_is_from": "Alexandria"}, {"formula": "CaPd3Ga2", "space_group": "Imma", "share_of_atoms": 0.118, "formation_energy_eV_per_atom": -0.818, "structure_is_from": "our own calculations"}], "energy_above_that_mixture_meV_per_atom": 50}, "structure": {"cell": {"a": 7.007, "c": 4.213}, "sites": [["Ca", "3f", 0.4149, 0, 0], ["Pd", "1a", 0, 0, 0], ["Pd", "2d", "1/3", "2/3", 0.5], ["Ga", "3g", 0.7611, 0, 0.5]], "relaxed_in": "r²SCAN", "before_relaxation": {"source": "a calculated one from the Open Quantum Materials Database", "space_group": "P-62m", "cell": {"a": 7.224, "c": 4.083}, "sites": [["Ca", "3f", 0.4084, 0, 0], ["Pd", "1a", 0, 0, 0], ["Pd", "2d", "1/3", "2/3", 0.5], ["Ga", "3g", 0.7509, 0, 0.5]]}}, "notes_on_the_results": {"notes": ["The crystal lies 52 meV per atom above another structure of this formula, one built by analogy with a form of CaPtGa, in space group Pnma. That structure has a formation energy of −0.773 eV per atom and 20.0 Å³ per atom, and is listed with 12 atoms in its primitive cell. On its own mesh of k-points, that structure's gap is zero in r²SCAN.", "No lower state came from starting with parallel or opposed spins."]}, "run_times": {"relaxation_and_ground_state": ["The learned potential PET-MAD, first guess at the structure, which DFT may not use (9 atoms): 9 s on 4 vCPUs (AMD EPYC).", "r²SCAN single point, 10 runs (9 atoms): from 9 s (225 k-points, light settings) to 27 s (225 k-points, spin-polarised, light settings) on 4 vCPUs, summing to 3.0 min.", "r²SCAN single point, 3 runs (18 atoms, spin-polarised, light settings): from 11 s (5×5×5 k-mesh) to 18 s (162 k-points) on 16 vCPUs (AMD EPYC), summing to 41 s.", "r²SCAN relaxation (9 atoms, 243 k-points, 5 steps): 21 s on 4 vCPUs (AMD EPYC).", "r²SCAN relaxation (9 atoms, 588 k-points, 6 steps): 19 s on 16 vCPUs (AMD EPYC).", "r²SCAN single point with band energies (9 atoms, 360 k-points, bands at 134 k-points): 12 s on 16 vCPUs (AMD EPYC).", "Together these used 33 vCPU-minutes."]}}